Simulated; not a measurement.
{"material": "amorphous Ca₀.₉Si₀.₁O₁.₁ on GaN", "family": "amorphous insulators on GaN and silicon carbide", "design": {"channel": "GaN", "host": "Ca", "guest": "Si", "share": 0.1, "nitrogen": 0}, "what": "one periodic stack of amorphous Ca₀.₉Si₀.₁O₁.₁ and GaN(0001), with two interfaces", "formula": "Ca50Ga120H18N120O71Si6", "method": "Quenched from the melt with the learned potential PET-MAD, and partly relaxed in r²SCAN with the channel's inner planes held. The barriers use this stack's line-up, HSE06 edges for the channel, and dielectric-dependent PBE0 edges for the vibrating glass. The channel is two mirrored halves, whose backs are capped with hydrogen and face each other across a gap.", "check_against_measurements": {"summary": "Barriers for holes were compared with 18 photoemission values from three groups, mostly of simple oxides on GaN. A change of insulator within one group's values was 0.63 eV off, against 1.03 eV for predicting no change, but among the metal oxides alone it was hardly better than predicting no change. Barriers for electrons failed the same check (1.6 eV off, no better than no change), and oxynitrides, the interface's own dipole and the other properties are unchecked.", "properties": {"barrier for holes": {"bar": "missed, with an error in a change of 0.63 eV, where 0.5 was allowed and predicting no change gives 1.03", "least_change_taken_as_resolved": "0.65 eV"}}, "failed": {"barrier for electrons": "an error in a change of 1.63 eV, against a bar of 0.50 and 1.60 for predicting no change"}}, "known_limit": "Against 12 measured cases on GaN and SiC, ten of this method's conduction edges were within about 0.8 eV, as often high as low. MgO's was about 3 eV too low, and that of an oxide of Al and Ti 1.5 eV too high. So a change in the barrier for electrons between insulators was no better than predicting none.", "caveats": ["By our own rule, a cell is partly crystallised if its cations' strongest Bragg peak is over half a perfect crystal's. Glassy ones have 0.15 to 0.4 of it, and some lie between.", "The hybrid's gaps of these glasses can miss those of real films by about 2 eV either way. Silica's is 9.9 eV against a measured 8.9 (Afanas'ev and Stesmans, 2000), and MgO's barriers on GaN are 2.3 eV for holes and 0.1 for electrons, against a measured 1.2 and 2.8 (Supardan and colleagues, 2019)."], "quench_ps": 13.8, "partly_crystallised": false, "strongest_bragg_peak_of_the_cations": 0.284, "barriers_ev": {"electrons": 1.371, "holes": 0.745}, "r2scan_gap_at_one_k_point_ev": 1.82, "largest_force_left_ev_angstrom": 0.357, "structure_from_learned_potential": {"lattice_angstrom": [[9.567, 5.524, 0.0], [-9.567, 5.524, 0.0], [0.0, 0.0, 50.668]], "sites_fractional": [["Ga", 0.0013, 0.4954, 0.5545], ["Ga", 0.1634, 0.8289, 0.5552], ["Ga", 0.9947, 0.9938, 0.552], ["Ga", 0.1611, 0.3275, 0.5514], ["Ga", 0.3281, 0.6626, 0.5554], ["Ga", 0.3242, 0.1614, 0.5533], ["Ga", 0.4944, 0.4956, 0.5448], ["Ga", 0.6643, 0.8347, 0.5547], ["Ga", 0.4977, 0.9981, 0.5545], ["Ga", 0.6606, 0.3308, 0.5551], ["Ga", 0.8362, 0.6667, 0.5534], ["Ga", 0.8325, 0.1639, 0.5556], ["N", 0.1646, 0.6637, 0.5412], ["N", 0.3309, 0.9984, 0.5417], ["N", 0.1617, 0.1612, 0.5394], ["N", 0.328, 0.4969, 0.5403], ["N", 0.4962, 0.8299, 0.5417], ["N", 0.4933, 0.327, 0.5408], ["N", 0.6641, 0.6645, 0.5416], ["N", 0.8292, 0.9966, 0.541], ["N", 0.6651, 0.1662, 0.5421], ["N", 0.8309, 0.4961, 0.542], ["N", 0.9989, 0.8304, 0.5404], ["N", 0.9959, 0.3288, 0.5405], ["Ga", 0.1662, 0.6665, 0.503], ["Ga", 0.3329, 0.999, 0.503], ["Ga", 0.1662, 0.1657, 0.5017], ["Ga", 0.3302, 0.5004, 0.5013], ["Ga", 0.4993, 0.833, 0.5031], ["Ga", 0.4996, 0.3298, 0.5015], ["Ga", 0.6692, 0.6694, 0.5018], ["Ga", 0.8329, 0.0005, 0.5026], ["Ga", 0.6668, 0.1663, 0.5033], ["Ga", 0.8335, 0.4991, 0.5032], ["Ga", 0.001, 0.8333, 0.5023], ["Ga", 0.9982, 0.3326, 0.5024], ["N", 0.0, 0.5, 0.4899], ["N", 0.1667, 0.8333, 0.4899], ["N", 0.0, 0.0, 0.4899], ["N", 0.1667, 0.3333, 0.4899], ["N", 0.3333, 0.6667, 0.4899], ["N", 0.3333, 0.1667, 0.4899], ["N", 0.5, 0.5, 0.4899], ["N", 0.6667, 0.8333, 0.4899], ["N", 0.5, 0.0, 0.4899], ["N", 0.6667, 0.3333, 0.4899], ["N", 0.8333, 0.6667, 0.4899], ["N", 0.8333, 0.1667, 0.4899], ["Ga", 0.0, 0.5, 0.4512], ["Ga", 0.1667, 0.8333, 0.4512], ["Ga", 0.0, 0.0, 0.4512], ["Ga", 0.1667, 0.3333, 0.4512], ["Ga", 0.3333, 0.6667, 0.4512], ["Ga", 0.3333, 0.1667, 0.4512], ["Ga", 0.5, 0.5, 0.4512], ["Ga", 0.6667, 0.8333, 0.4512], ["Ga", 0.5, 0.0, 0.4512], ["Ga", 0.6667, 0.3333, 0.4512], ["Ga", 0.8333, 0.6667, 0.4512], ["Ga", 0.8333, 0.1667, 0.4512], ["N", 0.1667, 0.6667, 0.4386], ["N", 0.3333, 1.0, 0.4386], ["N", 0.1667, 0.1667, 0.4386], ["N", 0.3333, 0.5, 0.4386], ["N", 0.5, 0.8333, 0.4386], ["N", 0.5, 0.3333, 0.4386], ["N", 0.6667, 0.6667, 0.4386], ["N", 0.8333, 1.0, 0.4386], ["N", 0.6667, 0.1667, 0.4386], ["N", 0.8333, 0.5, 0.4386], ["N", 0.0, 0.8333, 0.4386], ["N", 1.0, 0.3333, 0.4386], ["Ga", 0.1667, 0.6667, 0.4], ["Ga", 0.3333, 1.0, 0.4], ["Ga", 0.1667, 0.1667, 0.4], ["Ga", 0.3333, 0.5, 0.4], ["Ga", 0.5, 0.8333, 0.4], ["Ga", 0.5, 0.3333, 0.4], ["Ga", 0.6667, 0.6667, 0.4], ["Ga", 0.8333, 1.0, 0.4], ["Ga", 0.6667, 0.1667, 0.4], ["Ga", 0.8333, 0.5, 0.4], ["Ga", 0.0, 0.8333, 0.4], ["Ga", 1.0, 0.3333, 0.4], ["N", 0.0, 0.5, 0.3873], ["N", 0.1667, 0.8333, 0.3873], ["N", 0.0, 0.0, 0.3873], ["N", 0.1667, 0.3333, 0.3873], ["N", 0.3333, 0.6667, 0.3873], ["N", 0.3333, 0.1667, 0.3873], ["N", 0.5, 0.5, 0.3873], ["N", 0.6667, 0.8333, 0.3873], ["N", 0.5, 0.0, 0.3873], ["N", 0.6667, 0.3333, 0.3873], ["N", 0.8333, 0.6667, 0.3873], ["N", 0.8333, 0.1667, 0.3873], ["Ga", 0.0, 0.5, 0.3487], ["Ga", 0.1667, 0.8333, 0.3487], ["Ga", 0.0, 0.0, 0.3487], ["Ga", 0.1667, 0.3333, 0.3487], ["Ga", 0.3333, 0.6667, 0.3487], ["Ga", 0.3333, 0.1667, 0.3487], ["Ga", 0.5, 0.5, 0.3487], ["Ga", 0.6667, 0.8333, 0.3487], ["Ga", 0.5, 0.0, 0.3487], ["Ga", 0.6667, 0.3333, 0.3487], ["Ga", 0.8333, 0.6667, 0.3487], ["Ga", 0.8333, 0.1667, 0.3487], ["N", 0.1667, 0.6667, 0.3361], ["N", 0.3333, 1.0, 0.3361], ["N", 0.1667, 0.1667, 0.3361], ["N", 0.3333, 0.5, 0.3361], ["N", 0.5, 0.8333, 0.3361], ["N", 0.5, 0.3333, 0.3361], ["N", 0.6667, 0.6667, 0.3361], ["N", 0.8333, 1.0, 0.3361], ["N", 0.6667, 0.1667, 0.3361], ["N", 0.8333, 0.5, 0.3361], ["N", 0.0, 0.8333, 0.3361], ["N", 1.0, 0.3333, 0.3361], ["H", 0.3333, 1.0, 0.316], ["H", 0.1667, 0.1667, 0.316], ["H", 0.3333, 0.5, 0.316], ["H", 0.5, 0.8333, 0.316], ["H", 0.6667, 0.6667, 0.316], ["H", 0.6667, 0.1667, 0.316], ["H", 0.8333, 0.5, 0.316], ["H", 0.0, 0.8333, 0.316], ["H", 1.0, 0.3333, 0.316], ["Ga", 0.004, 0.4995, 0.9948], ["Ga", 0.1623, 0.8205, 0.9988], ["Ga", 0.0259, 0.0079, 0.0011], ["Ga", 0.1627, 0.3373, 0.0082], ["Ga", 0.3503, 0.6746, 0.9984], ["Ga", 0.3187, 0.1525, 0.9993], ["Ga", 0.4909, 0.4826, 0.9976], ["Ga", 0.6714, 0.8331, 0.0047], ["Ga", 0.4958, 0.0166, 0.9989], ["Ga", 0.682, 0.3363, 0.9976], ["Ga", 0.8286, 0.6774, 0.9992], ["Ga", 0.8224, 0.1498, 0.9982], ["N", 0.1741, 0.6591, 0.0114], ["N", 0.3215, 0.9914, 0.0133], ["N", 0.1726, 0.1778, 0.0163], ["N", 0.3359, 0.5012, 0.0123], ["N", 0.509, 0.8475, 0.012], ["N", 0.499, 0.3205, 0.0104], ["N", 0.6527, 0.656, 0.0129], ["N", 0.846, 0.9958, 0.0124], ["N", 0.6695, 0.1679, 0.013], ["N", 0.8422, 0.512, 0.0107], ["N", 0.0026, 0.8327, 0.0129], ["N", 0.9891, 0.3266, 0.0113], ["Ga", 0.1671, 0.6651, 0.05], ["Ga", 0.3315, 0.9985, 0.0513], ["Ga", 0.1677, 0.1665, 0.0537], ["Ga", 0.3365, 0.5028, 0.0517], ["Ga", 0.4999, 0.8358, 0.0512], ["Ga", 0.5002, 0.3308, 0.0499], ["Ga", 0.6652, 0.6639, 0.0516], ["Ga", 0.8363, 0.0011, 0.0515], ["Ga", 0.6665, 0.167, 0.0509], ["Ga", 0.8351, 0.5018, 0.0498], ["Ga", 0.0007, 0.8326, 0.0512], ["Ga", 0.9955, 0.3331, 0.0512], ["N", 0.0, 0.5, 0.0639], ["N", 0.1667, 0.8333, 0.0639], ["N", 0.0, 0.0, 0.0639], ["N", 0.1667, 0.3333, 0.0639], ["N", 0.3333, 0.6667, 0.0639], ["N", 0.3333, 0.1667, 0.0639], ["N", 0.5, 0.5, 0.0639], ["N", 0.6667, 0.8333, 0.0639], ["N", 0.5, 0.0, 0.0639], ["N", 0.6667, 0.3333, 0.0639], ["N", 0.8333, 0.6667, 0.0639], ["N", 0.8333, 0.1667, 0.0639], ["Ga", 0.0, 0.5, 0.1025], ["Ga", 0.1667, 0.8333, 0.1025], ["Ga", 0.0, 0.0, 0.1025], ["Ga", 0.1667, 0.3333, 0.1025], ["Ga", 0.3333, 0.6667, 0.1025], ["Ga", 0.3333, 0.1667, 0.1025], ["Ga", 0.5, 0.5, 0.1025], ["Ga", 0.6667, 0.8333, 0.1025], ["Ga", 0.5, 0.0, 0.1025], ["Ga", 0.6667, 0.3333, 0.1025], ["Ga", 0.8333, 0.6667, 0.1025], ["Ga", 0.8333, 0.1667, 0.1025], ["N", 0.1667, 0.6667, 0.1152], ["N", 0.3333, 1.0, 0.1152], ["N", 0.1667, 0.1667, 0.1152], ["N", 0.3333, 0.5, 0.1152], ["N", 0.5, 0.8333, 0.1152], ["N", 0.5, 0.3333, 0.1152], ["N", 0.6667, 0.6667, 0.1152], ["N", 0.8333, 1.0, 0.1152], ["N", 0.6667, 0.1667, 0.1152], ["N", 0.8333, 0.5, 0.1152], ["N", 0.0, 0.8333, 0.1152], ["N", 1.0, 0.3333, 0.1152], ["Ga", 0.1667, 0.6667, 0.1538], ["Ga", 0.3333, 1.0, 0.1538], ["Ga", 0.1667, 0.1667, 0.1538], ["Ga", 0.3333, 0.5, 0.1538], ["Ga", 0.5, 0.8333, 0.1538], ["Ga", 0.5, 0.3333, 0.1538], ["Ga", 0.6667, 0.6667, 0.1538], ["Ga", 0.8333, 1.0, 0.1538], ["Ga", 0.6667, 0.1667, 0.1538], ["Ga", 0.8333, 0.5, 0.1538], ["Ga", 0.0, 0.8333, 0.1538], ["Ga", 1.0, 0.3333, 0.1538], ["N", 0.0, 0.5, 0.1664], ["N", 0.1667, 0.8333, 0.1664], ["N", 0.0, 0.0, 0.1664], ["N", 0.1667, 0.3333, 0.1664], ["N", 0.3333, 0.6667, 0.1664], ["N", 0.3333, 0.1667, 0.1664], ["N", 0.5, 0.5, 0.1664], ["N", 0.6667, 0.8333, 0.1664], ["N", 0.5, 0.0, 0.1664], ["N", 0.6667, 0.3333, 0.1664], ["N", 0.8333, 0.6667, 0.1664], ["N", 0.8333, 0.1667, 0.1664], ["Ga", 0.0, 0.5, 0.205], ["Ga", 0.1667, 0.8333, 0.205], ["Ga", 0.0, 0.0, 0.205], ["Ga", 0.1667, 0.3333, 0.205], ["Ga", 0.3333, 0.6667, 0.205], ["Ga", 0.3333, 0.1667, 0.205], ["Ga", 0.5, 0.5, 0.205], ["Ga", 0.6667, 0.8333, 0.205], ["Ga", 0.5, 0.0, 0.205], ["Ga", 0.6667, 0.3333, 0.205], ["Ga", 0.8333, 0.6667, 0.205], ["Ga", 0.8333, 0.1667, 0.205], ["N", 0.1667, 0.6667, 0.2177], ["N", 0.3333, 1.0, 0.2177], ["N", 0.1667, 0.1667, 0.2177], ["N", 0.3333, 0.5, 0.2177], ["N", 0.5, 0.8333, 0.2177], ["N", 0.5, 0.3333, 0.2177], ["N", 0.6667, 0.6667, 0.2177], ["N", 0.8333, 1.0, 0.2177], ["N", 0.6667, 0.1667, 0.2177], ["N", 0.8333, 0.5, 0.2177], ["N", 0.0, 0.8333, 0.2177], ["N", 1.0, 0.3333, 0.2177], ["H", 0.3333, 1.0, 0.2378], ["H", 0.1667, 0.1667, 0.2378], ["H", 0.3333, 0.5, 0.2378], ["H", 0.5, 0.8333, 0.2378], ["H", 0.6667, 0.6667, 0.2378], ["H", 0.6667, 0.1667, 0.2378], ["H", 0.8333, 0.5, 0.2378], ["H", 0.0, 0.8333, 0.2378], ["H", 1.0, 0.3333, 0.2378], ["O", 0.136, 0.7182, 0.7341], ["O", 0.0745, 0.8287, 0.6951], ["O", 0.6547, 0.7202, 0.6896], ["O", 0.3257, 0.6413, 0.5908], ["Ca", 0.5514, 0.3415, 0.6665], ["O", 0.3488, 0.8487, 0.9155], ["O", 0.1496, 0.8658, 0.8504], ["Si", 0.0959, 0.837, 0.7273], ["Ca", 0.6, 0.9265, 0.779], ["O", 0.8342, 0.1566, 0.5914], ["O", 0.4704, 0.3089, 0.7438], ["O", 0.9206, 0.7929, 0.8216], ["O", 0.8024, 0.2026, 0.8931], ["Ca", 0.5588, 0.3199, 0.9408], ["Ca", 0.7602, 0.5573, 0.8323], ["Ca", 0.7757, 0.733, 0.7735], ["Ca", 0.9144, 0.4049, 0.6689], ["Ca", 0.0241, 0.323, 0.6182], ["Ca", 0.8578, 0.6838, 0.6785], ["Ca", 0.7133, 0.3502, 0.7869], ["Ca", 0.2483, 0.9691, 0.9376], ["O", 0.3037, 0.6542, 0.849], ["Ca", 0.4065, 0.0318, 0.8165], ["Ca", 0.4699, 0.7407, 0.7203], ["Ca", 0.8316, 0.9977, 0.6209], ["O", 0.4573, 0.8896, 0.7477], ["O", 0.7869, 0.7719, 0.6422], ["O", 0.1734, 0.9916, 0.8048], ["Ca", 0.2607, 0.7442, 0.7719], ["O", 0.4188, 0.8337, 0.808], ["Ca", 0.9069, 0.5181, 0.7323], ["Ca", 0.3727, 0.4968, 0.8588], ["O", 0.7448, 0.6796, 0.8692], ["Ca", 0.1601, 0.6519, 0.6183], ["O", 0.0291, 0.4756, 0.7047], ["Ca", 0.6658, 0.1771, 0.613], ["O", 0.9507, 0.7956, 0.7432], ["O", 0.3567, 0.1887, 0.9201], ["O", 0.4692, 0.0922, 0.8574], ["Ca", 0.9018, 0.9666, 0.9414], ["O", 0.6107, 0.8544, 0.648], ["O", 0.1009, 0.1522, 0.63], ["Ca", 0.7078, 0.9676, 0.8857], ["O", 0.0474, 0.2761, 0.8142], ["O", 0.6876, 0.8661, 0.9232], ["Ca", 0.2711, 0.238, 0.7233], ["O", 0.8159, 0.1934, 0.646], ["O", 0.249, 0.5437, 0.7751], ["O", 0.7306, 0.4706, 0.6962], ["O", 0.8346, 0.6751, 0.5895], ["O", 0.1345, 0.7768, 0.9637], ["O", 0.0345, 0.4817, 0.9595], ["Ca", 0.4438, 0.5212, 0.7815], ["Ca", 0.0162, 0.2206, 0.8835], ["O", 0.8222, 0.9546, 0.7884], ["Ca", 0.8752, 0.2734, 0.9387], ["O", 0.4034, 0.8761, 0.6895], ["O", 0.4649, 0.0566, 0.965], ["O", 0.1449, 0.4945, 0.6496], ["Ca", 0.2908, 0.4234, 0.6687], ["Ca", 0.7551, 0.8501, 0.8323], ["O", 0.9244, 0.59, 0.6447], ["O", 0.6647, 0.5262, 0.7927], ["O", 0.0047, 0.4801, 0.5905], ["O", 0.913, 0.3892, 0.7656], ["Ca", 0.9181, 0.6612, 0.9414], ["Ca", 0.0576, 0.0096, 0.7674], ["O", 0.6043, 0.4091, 0.8685], ["Ca", 0.5476, 0.93, 0.9442], ["Ca", 0.1826, 0.6885, 0.6843], ["O", 0.4592, 0.4365, 0.9622], ["Ca", 0.3844, 0.2152, 0.8779], ["O", 0.7816, 0.0808, 0.9646], ["Ca", 0.3371, 0.0173, 0.6143], ["Ca", 0.0901, 0.1272, 0.8315], ["O", 0.3373, 0.486, 0.7113], ["Ca", 0.3389, 0.8629, 0.8727], ["Ca", 0.9691, 0.8501, 0.8775], ["O", 0.8036, 0.7373, 0.9661], ["Si", 0.1449, 0.1557, 0.5997], ["Ca", 0.7007, 0.2616, 0.8611], ["O", 0.7386, 0.3544, 0.9633], ["O", 0.0107, 0.0067, 0.5889], ["Si", 0.4438, 0.7494, 0.8316], ["O", 0.0177, 0.8627, 0.9188], ["O", 0.1605, 0.8259, 0.5908], ["O", 0.4979, 0.5409, 0.8958], ["O", 0.4961, 0.9971, 0.5909], ["Ca", 0.2941, 0.0052, 0.6768], ["O", 0.2885, 0.1586, 0.5903], ["O", 0.1564, 0.2968, 0.5871], ["Ca", 0.9258, 0.1962, 0.7789], ["O", 0.8226, 0.3988, 0.8268], ["Si", 0.6378, 0.7291, 0.6583], ["O", 0.57, 0.1202, 0.7853], ["O", 0.6642, 0.8254, 0.5909], ["O", 0.228, 0.271, 0.8628], ["O", 0.0339, 0.2015, 0.926], ["Ca", 0.4841, 0.8164, 0.6112], ["Ca", 0.8364, 0.4978, 0.6068], ["O", 0.2068, 0.8529, 0.6432], ["O", 0.1027, 0.7187, 0.8043], ["Ca", 0.4523, 0.0917, 0.7473], ["Si", 0.0857, 0.8355, 0.8202], ["O", 0.5642, 0.867, 0.8511], ["O", 0.5818, 0.6793, 0.7515], ["O", 0.6364, 0.3388, 0.5909], ["O", 0.907, 0.0079, 0.8624], ["O", 0.4167, 0.7011, 0.9636], ["Ca", 0.2266, 0.6633, 0.9422], ["Ca", 0.0556, 0.4821, 0.8089], ["Si", 0.6431, 0.5443, 0.8879], ["Ca", 0.2413, 0.2681, 0.9423], ["Ca", 0.5856, 0.6474, 0.939], ["Ca", 0.5647, 0.5146, 0.7214], ["O", 0.5087, 0.6525, 0.8212], ["O", 0.5235, 0.5727, 0.6463], ["Ca", 0.6327, 0.626, 0.6056], ["Ca", 0.1368, 0.428, 0.7388], ["Ca", 0.003, 0.8183, 0.6206], ["O", 0.0864, 0.203, 0.7495], ["Ca", 0.6044, 0.0249, 0.671], ["O", 0.7125, 0.5356, 0.9158], ["O", 0.5098, 0.1349, 0.6484], ["O", 0.214, 0.9983, 0.7353], ["O", 0.1629, 0.0742, 0.9713], ["O", 0.341, 0.245, 0.6807]]}, "structure_after_r2scan": {"lattice_angstrom": [[9.567, 5.524, 0.0], [-9.567, 5.524, 0.0], [0.0, 0.0, 50.668]], "sites_fractional": [["Ga", 0.0001, 0.4966, 0.5554], ["Ga", 0.1641, 0.83, 0.5555], ["Ga", 0.995, 0.9944, 0.5506], ["Ga", 0.1615, 0.3286, 0.5522], ["Ga", 0.3288, 0.6643, 0.5559], ["Ga", 0.3251, 0.1623, 0.5533], ["Ga", 0.4945, 0.4958, 0.545], ["Ga", 0.6621, 0.8329, 0.5547], ["Ga", 0.4984, 0.9971, 0.5551], ["Ga", 0.6622, 0.3332, 0.5551], ["Ga", 0.835, 0.6645, 0.5542], ["Ga", 0.8324, 0.1652, 0.5558], ["N", 0.1642, 0.6642, 0.5416], ["N", 0.3318, 0.9991, 0.542], ["N", 0.1629, 0.1633, 0.5394], ["N", 0.3279, 0.4972, 0.5406], ["N", 0.4961, 0.8301, 0.5414], ["N", 0.4935, 0.3274, 0.5406], ["N", 0.6646, 0.6644, 0.5415], ["N", 0.828, 0.9969, 0.541], ["N", 0.665, 0.1666, 0.5423], ["N", 0.8317, 0.4969, 0.5417], ["N", 0.9981, 0.8291, 0.5405], ["N", 0.9968, 0.3303, 0.5411], ["Ga", 0.1659, 0.6664, 0.5034], ["Ga", 0.3331, 0.9989, 0.5033], ["Ga", 0.1666, 0.1664, 0.5017], ["Ga", 0.3299, 0.5004, 0.5017], ["Ga", 0.4991, 0.8331, 0.5032], ["Ga", 0.4996, 0.3298, 0.5016], ["Ga", 0.6695, 0.6694, 0.502], ["Ga", 0.8322, 0.0005, 0.5027], ["Ga", 0.6667, 0.1662, 0.5036], ["Ga", 0.8339, 0.4994, 0.5033], ["Ga", 0.0007, 0.8324, 0.5025], ["Ga", 0.9983, 0.3329, 0.5029], ["N", 0.0, 0.5, 0.4899], ["N", 0.1667, 0.8333, 0.4899], ["N", 0.0, 0.0, 0.4899], ["N", 0.1667, 0.3333, 0.4899], ["N", 0.3333, 0.6667, 0.4899], ["N", 0.3333, 0.1667, 0.4899], ["N", 0.5, 0.5, 0.4899], ["N", 0.6667, 0.8333, 0.4899], ["N", 0.5, 0.0, 0.4899], ["N", 0.6667, 0.3333, 0.4899], ["N", 0.8333, 0.6667, 0.4899], ["N", 0.8333, 0.1667, 0.4899], ["Ga", 0.0, 0.5, 0.4512], ["Ga", 0.1667, 0.8333, 0.4512], ["Ga", 0.0, 0.0, 0.4512], ["Ga", 0.1667, 0.3333, 0.4512], ["Ga", 0.3333, 0.6667, 0.4512], ["Ga", 0.3333, 0.1667, 0.4512], ["Ga", 0.5, 0.5, 0.4512], ["Ga", 0.6667, 0.8333, 0.4512], ["Ga", 0.5, 0.0, 0.4512], ["Ga", 0.6667, 0.3333, 0.4512], ["Ga", 0.8333, 0.6667, 0.4512], ["Ga", 0.8333, 0.1667, 0.4512], ["N", 0.1667, 0.6667, 0.4386], ["N", 0.3333, 1.0, 0.4386], ["N", 0.1667, 0.1667, 0.4386], ["N", 0.3333, 0.5, 0.4386], ["N", 0.5, 0.8333, 0.4386], ["N", 0.5, 0.3333, 0.4386], ["N", 0.6667, 0.6667, 0.4386], ["N", 0.8333, 1.0, 0.4386], ["N", 0.6667, 0.1667, 0.4386], ["N", 0.8333, 0.5, 0.4386], ["N", 0.0, 0.8333, 0.4386], ["N", 1.0, 0.3333, 0.4386], ["Ga", 0.1667, 0.6667, 0.4], ["Ga", 0.3333, 1.0, 0.4], ["Ga", 0.1667, 0.1667, 0.4], ["Ga", 0.3333, 0.5, 0.4], ["Ga", 0.5, 0.8333, 0.4], ["Ga", 0.5, 0.3333, 0.4], ["Ga", 0.6667, 0.6667, 0.4], ["Ga", 0.8333, 1.0, 0.4], ["Ga", 0.6667, 0.1667, 0.4], ["Ga", 0.8333, 0.5, 0.4], ["Ga", 0.0, 0.8333, 0.4], ["Ga", 1.0, 0.3333, 0.4], ["N", 0.0, 0.5, 0.3873], ["N", 0.1667, 0.8333, 0.3873], ["N", 0.0, 0.0, 0.3873], ["N", 0.1667, 0.3333, 0.3873], ["N", 0.3333, 0.6667, 0.3873], ["N", 0.3333, 0.1667, 0.3873], ["N", 0.5, 0.5, 0.3873], ["N", 0.6667, 0.8333, 0.3873], ["N", 0.5, 0.0, 0.3873], ["N", 0.6667, 0.3333, 0.3873], ["N", 0.8333, 0.6667, 0.3873], ["N", 0.8333, 0.1667, 0.3873], ["Ga", 0.0, 0.5, 0.3487], ["Ga", 0.1667, 0.8333, 0.3487], ["Ga", 0.0, 0.0, 0.3487], ["Ga", 0.1667, 0.3333, 0.3487], ["Ga", 0.3333, 0.6667, 0.3487], ["Ga", 0.3333, 0.1667, 0.3487], ["Ga", 0.5, 0.5, 0.3487], ["Ga", 0.6667, 0.8333, 0.3487], ["Ga", 0.5, 0.0, 0.3487], ["Ga", 0.6667, 0.3333, 0.3487], ["Ga", 0.8333, 0.6667, 0.3487], ["Ga", 0.8333, 0.1667, 0.3487], ["N", 0.1667, 0.6667, 0.3361], ["N", 0.3333, 1.0, 0.3361], ["N", 0.1667, 0.1667, 0.3361], ["N", 0.3333, 0.5, 0.3361], ["N", 0.5, 0.8333, 0.3361], ["N", 0.5, 0.3333, 0.3361], ["N", 0.6667, 0.6667, 0.3361], ["N", 0.8333, 1.0, 0.3361], ["N", 0.6667, 0.1667, 0.3361], ["N", 0.8333, 0.5, 0.3361], ["N", 0.0, 0.8333, 0.3361], ["N", 1.0, 0.3333, 0.3361], ["H", 0.3333, 1.0, 0.316], ["H", 0.1667, 0.1667, 0.316], ["H", 0.3333, 0.5, 0.316], ["H", 0.5, 0.8333, 0.316], ["H", 0.6667, 0.6667, 0.316], ["H", 0.6667, 0.1667, 0.316], ["H", 0.8333, 0.5, 0.316], ["H", 0.0, 0.8333, 0.316], ["H", 1.0, 0.3333, 0.316], ["Ga", 0.0058, 0.5037, 0.9954], ["Ga", 0.1639, 0.8251, 0.9992], ["Ga", 0.026, 0.0113, 0.001], ["Ga", 0.1639, 0.3394, 0.0083], ["Ga", 0.3522, 0.6783, 0.9982], ["Ga", 0.32, 0.1561, 0.9996], ["Ga", 0.4936, 0.4874, 0.9979], ["Ga", 0.6761, 0.8348, 0.0031], ["Ga", 0.4964, 0.0172, 0.9993], ["Ga", 0.6799, 0.3373, 0.9973], ["Ga", 0.8295, 0.682, 0.9999], ["Ga", 0.8243, 0.1547, 0.9984], ["N", 0.1761, 0.6636, 0.0115], ["N", 0.3227, 0.9949, 0.0136], ["N", 0.1733, 0.1799, 0.0166], ["N", 0.3369, 0.5043, 0.0122], ["N", 0.5126, 0.8493, 0.0119], ["N", 0.4995, 0.3237, 0.0105], ["N", 0.6539, 0.6581, 0.0135], ["N", 0.847, 0.9997, 0.0122], ["N", 0.6703, 0.1706, 0.013], ["N", 0.8421, 0.5144, 0.0105], ["N", 0.0041, 0.8367, 0.0132], ["N", 0.9911, 0.3302, 0.0116], ["Ga", 0.1676, 0.6658, 0.05], ["Ga", 0.3316, 0.9989, 0.0514], ["Ga", 0.1677, 0.1667, 0.0537], ["Ga", 0.3367, 0.5033, 0.0515], ["Ga", 0.5011, 0.8363, 0.0508], ["Ga", 0.5003, 0.3311, 0.0498], ["Ga", 0.665, 0.6646, 0.0517], ["Ga", 0.8361, 0.0011, 0.0512], ["Ga", 0.6665, 0.1674, 0.0508], ["Ga", 0.835, 0.5022, 0.0496], ["Ga", 0.0009, 0.8333, 0.0512], ["Ga", 0.9955, 0.3332, 0.0511], ["N", 0.0, 0.5, 0.0639], ["N", 0.1667, 0.8333, 0.0639], ["N", 0.0, 0.0, 0.0639], ["N", 0.1667, 0.3333, 0.0639], ["N", 0.3333, 0.6667, 0.0639], ["N", 0.3333, 0.1667, 0.0639], ["N", 0.5, 0.5, 0.0639], ["N", 0.6667, 0.8333, 0.0639], ["N", 0.5, 0.0, 0.0639], ["N", 0.6667, 0.3333, 0.0639], ["N", 0.8333, 0.6667, 0.0639], ["N", 0.8333, 0.1667, 0.0639], ["Ga", 0.0, 0.5, 0.1025], ["Ga", 0.1667, 0.8333, 0.1025], ["Ga", 0.0, 0.0, 0.1025], ["Ga", 0.1667, 0.3333, 0.1025], ["Ga", 0.3333, 0.6667, 0.1025], ["Ga", 0.3333, 0.1667, 0.1025], ["Ga", 0.5, 0.5, 0.1025], ["Ga", 0.6667, 0.8333, 0.1025], ["Ga", 0.5, 0.0, 0.1025], ["Ga", 0.6667, 0.3333, 0.1025], ["Ga", 0.8333, 0.6667, 0.1025], ["Ga", 0.8333, 0.1667, 0.1025], ["N", 0.1667, 0.6667, 0.1152], ["N", 0.3333, 1.0, 0.1152], ["N", 0.1667, 0.1667, 0.1152], ["N", 0.3333, 0.5, 0.1152], ["N", 0.5, 0.8333, 0.1152], ["N", 0.5, 0.3333, 0.1152], ["N", 0.6667, 0.6667, 0.1152], ["N", 0.8333, 1.0, 0.1152], ["N", 0.6667, 0.1667, 0.1152], ["N", 0.8333, 0.5, 0.1152], ["N", 0.0, 0.8333, 0.1152], ["N", 1.0, 0.3333, 0.1152], ["Ga", 0.1667, 0.6667, 0.1538], ["Ga", 0.3333, 1.0, 0.1538], ["Ga", 0.1667, 0.1667, 0.1538], ["Ga", 0.3333, 0.5, 0.1538], ["Ga", 0.5, 0.8333, 0.1538], ["Ga", 0.5, 0.3333, 0.1538], ["Ga", 0.6667, 0.6667, 0.1538], ["Ga", 0.8333, 1.0, 0.1538], ["Ga", 0.6667, 0.1667, 0.1538], ["Ga", 0.8333, 0.5, 0.1538], ["Ga", 0.0, 0.8333, 0.1538], ["Ga", 1.0, 0.3333, 0.1538], ["N", 0.0, 0.5, 0.1664], ["N", 0.1667, 0.8333, 0.1664], ["N", 0.0, 0.0, 0.1664], ["N", 0.1667, 0.3333, 0.1664], ["N", 0.3333, 0.6667, 0.1664], ["N", 0.3333, 0.1667, 0.1664], ["N", 0.5, 0.5, 0.1664], ["N", 0.6667, 0.8333, 0.1664], ["N", 0.5, 0.0, 0.1664], ["N", 0.6667, 0.3333, 0.1664], ["N", 0.8333, 0.6667, 0.1664], ["N", 0.8333, 0.1667, 0.1664], ["Ga", 0.0, 0.5, 0.205], ["Ga", 0.1667, 0.8333, 0.205], ["Ga", 0.0, 0.0, 0.205], ["Ga", 0.1667, 0.3333, 0.205], ["Ga", 0.3333, 0.6667, 0.205], ["Ga", 0.3333, 0.1667, 0.205], ["Ga", 0.5, 0.5, 0.205], ["Ga", 0.6667, 0.8333, 0.205], ["Ga", 0.5, 0.0, 0.205], ["Ga", 0.6667, 0.3333, 0.205], ["Ga", 0.8333, 0.6667, 0.205], ["Ga", 0.8333, 0.1667, 0.205], ["N", 0.1667, 0.6667, 0.2177], ["N", 0.3333, 1.0, 0.2177], ["N", 0.1667, 0.1667, 0.2177], ["N", 0.3333, 0.5, 0.2177], ["N", 0.5, 0.8333, 0.2177], ["N", 0.5, 0.3333, 0.2177], ["N", 0.6667, 0.6667, 0.2177], ["N", 0.8333, 1.0, 0.2177], ["N", 0.6667, 0.1667, 0.2177], ["N", 0.8333, 0.5, 0.2177], ["N", 0.0, 0.8333, 0.2177], ["N", 1.0, 0.3333, 0.2177], ["H", 0.3333, 1.0, 0.2378], ["H", 0.1667, 0.1667, 0.2378], ["H", 0.3333, 0.5, 0.2378], ["H", 0.5, 0.8333, 0.2378], ["H", 0.6667, 0.6667, 0.2378], ["H", 0.6667, 0.1667, 0.2378], ["H", 0.8333, 0.5, 0.2378], ["H", 0.0, 0.8333, 0.2378], ["H", 1.0, 0.3333, 0.2378], ["O", 0.1692, 0.7662, 0.7349], ["O", 0.0977, 0.8624, 0.6947], ["O", 0.6709, 0.7492, 0.6882], ["O", 0.3281, 0.6468, 0.591], ["Ca", 0.5707, 0.3275, 0.6799], ["O", 0.3462, 0.8662, 0.9166], ["O", 0.131, 0.8703, 0.8503], ["Si", 0.1138, 0.8718, 0.727], ["Ca", 0.6172, 0.9851, 0.784], ["O", 0.8344, 0.1596, 0.5918], ["O", 0.5184, 0.3084, 0.7271], ["O", 0.9074, 0.7955, 0.8193], ["O", 0.8059, 0.2212, 0.8926], ["Ca", 0.5689, 0.3456, 0.9384], ["Ca", 0.7434, 0.5688, 0.8323], ["Ca", 0.7933, 0.7538, 0.7742], ["Ca", 0.9519, 0.4595, 0.6698], ["Ca", 0.0226, 0.3286, 0.6192], ["Ca", 0.8804, 0.7224, 0.6775], ["Ca", 0.6979, 0.3661, 0.783], ["Ca", 0.2531, 0.9873, 0.9386], ["O", 0.368, 0.7376, 0.8572], ["Ca", 0.3911, 0.0601, 0.8148], ["Ca", 0.5175, 0.77, 0.7224], ["Ca", 0.8334, 0.9916, 0.6161], ["O", 0.4848, 0.8943, 0.7513], ["O", 0.7887, 0.783, 0.6405], ["O", 0.1581, 0.012, 0.8065], ["Ca", 0.2781, 0.7684, 0.7738], ["O", 0.4219, 0.8711, 0.8103], ["Ca", 0.9396, 0.5572, 0.732], ["Ca", 0.3963, 0.5522, 0.8604], ["O", 0.7419, 0.6987, 0.8704], ["Ca", 0.1642, 0.6602, 0.6189], ["O", 0.0762, 0.5277, 0.7055], ["Ca", 0.6639, 0.1839, 0.6125], ["O", 0.9643, 0.8197, 0.7421], ["O", 0.3614, 0.2056, 0.9201], ["O", 0.4524, 0.1197, 0.8564], ["Ca", 0.9067, 0.9912, 0.9409], ["O", 0.6498, 0.9113, 0.6487], ["O", 0.0919, 0.1324, 0.6296], ["Ca", 0.7248, 0.9917, 0.8847], ["O", 0.0286, 0.297, 0.8144], ["O", 0.6917, 0.883, 0.9224], ["Ca", 0.2986, 0.2641, 0.7211], ["O", 0.8199, 0.2663, 0.6459], ["O", 0.2561, 0.5642, 0.7759], ["O", 0.7769, 0.5169, 0.6965], ["O", 0.8292, 0.6667, 0.5903], ["O", 0.1352, 0.789, 0.9641], ["O", 0.0399, 0.49, 0.9603], ["Ca", 0.4625, 0.5761, 0.7841], ["Ca", 0.0263, 0.2528, 0.8832], ["O", 0.8402, 0.9885, 0.7854], ["Ca", 0.8774, 0.2892, 0.9386], ["O", 0.4414, 0.9703, 0.6965], ["O", 0.4627, 0.0582, 0.966], ["O", 0.1538, 0.4997, 0.6484], ["Ca", 0.3167, 0.4592, 0.6679], ["Ca", 0.7882, 0.9061, 0.8285], ["O", 0.9549, 0.6349, 0.6435], ["O", 0.6482, 0.5373, 0.7926], ["O", 0.9997, 0.4844, 0.5914], ["O", 0.9098, 0.4118, 0.7653], ["Ca", 0.9245, 0.6923, 0.9419], ["Ca", 0.0682, 0.0378, 0.7661], ["O", 0.6231, 0.427, 0.8713], ["Ca", 0.5468, 0.9441, 0.9426], ["Ca", 0.229, 0.7473, 0.6876], ["O", 0.4669, 0.4511, 0.9623], ["Ca", 0.3916, 0.2584, 0.8783], ["O", 0.789, 0.0951, 0.9643], ["Ca", 0.345, 0.0202, 0.614], ["Ca", 0.1092, 0.1768, 0.831], ["O", 0.3729, 0.5181, 0.7117], ["Ca", 0.3238, 0.9011, 0.8744], ["Ca", 0.9665, 0.8684, 0.878], ["O", 0.8037, 0.7601, 0.9683], ["Si", 0.1433, 0.153, 0.5995], ["Ca", 0.6942, 0.264, 0.8582], ["O", 0.733, 0.3561, 0.9629], ["O", 0.0101, 0.0068, 0.5871], ["Si", 0.4813, 0.8167, 0.8339], ["O", 0.0235, 0.8873, 0.9193], ["O", 0.1634, 0.8336, 0.5912], ["O", 0.5004, 0.5441, 0.8977], ["O", 0.4997, 0.9926, 0.5913], ["Ca", 0.3049, 0.042, 0.6733], ["O", 0.2885, 0.159, 0.5902], ["O", 0.1552, 0.2966, 0.5881], ["Ca", 0.949, 0.2318, 0.7752], ["O", 0.804, 0.4115, 0.8243], ["Si", 0.6528, 0.7687, 0.6573], ["O", 0.5453, 0.1419, 0.7824], ["O", 0.6594, 0.8199, 0.5909], ["O", 0.243, 0.3256, 0.8621], ["O", 0.0413, 0.224, 0.9255], ["Ca", 0.4816, 0.8112, 0.6148], ["Ca", 0.8329, 0.4922, 0.6115], ["O", 0.2593, 0.8587, 0.6452], ["O", 0.1057, 0.7435, 0.803], ["Ca", 0.4582, 0.0776, 0.7386], ["Si", 0.0755, 0.85, 0.8196], ["O", 0.6233, 0.9548, 0.8446], ["O", 0.6076, 0.69, 0.7508], ["O", 0.6387, 0.3451, 0.5904], ["O", 0.9313, 0.0408, 0.8623], ["O", 0.417, 0.7107, 0.9633], ["Ca", 0.2268, 0.6769, 0.9422], ["Ca", 0.0261, 0.4961, 0.8063], ["Si", 0.6528, 0.5629, 0.8893], ["Ca", 0.2471, 0.2849, 0.9422], ["Ca", 0.5881, 0.665, 0.9393], ["Ca", 0.5982, 0.5429, 0.7202], ["O", 0.5339, 0.7092, 0.8231], ["O", 0.5147, 0.6368, 0.6437], ["Ca", 0.6257, 0.6208, 0.6065], ["Ca", 0.1787, 0.465, 0.7369], ["Ca", 0.9978, 0.8226, 0.6176], ["O", 0.1192, 0.2408, 0.749], ["Ca", 0.6272, 0.0725, 0.6704], ["O", 0.7255, 0.565, 0.9175], ["O", 0.5118, 0.1533, 0.6476], ["O", 0.2243, 0.0333, 0.7355], ["O", 0.1658, 0.0864, 0.9713], ["O", 0.3523, 0.2756, 0.6781]]}, "definitions": "The barrier for holes is the channel's valence edge less the insulator's, and that for electrons is the insulator's conduction edge less the channel's. By our own rule, the glass's valence edge passes over one filled level for every 20 anions, which in oxides usually puts it 0.2 to 0.7 eV under the highest, and with nitrogen can put it further. Its conduction edge passes over up to as many empty levels that are spread over fewer than ten atoms.", "run_times": ["r²SCAN and HSE06 on the channel's crystal (4 atoms): 11 s on 16 vCPUs (Intel Xeon).", "melt, quench and vibrations of the glass with PET-MAD, 6 runs (111 atoms): 1,901 to 1,991 s each on 4 vCPUs (AMD EPYC).", "r²SCAN relaxation of the glass in the DFT code, 6 runs (111 atoms): 88 to 778 s each on 16 vCPUs (AMD EPYC, Intel Xeon).", "levels of the glass in the DFT code, once with HSE06 and twice with dielectric-dependent PBE0, 6 runs (111 atoms): 280 to 540 s each on 16 vCPUs (AMD EPYC, Intel Xeon).", "melt and quench of the insulator on the channel with PET-MAD, 10 runs (295 atoms): 713 to 2,824 s each on 16 vCPUs (AMD EPYC, Intel Xeon).", "r²SCAN relaxation of the stack in the DFT code, 10 runs (385 atoms): 631 to 1,367 s each on 16 vCPUs (AMD EPYC, Intel Xeon)."]}